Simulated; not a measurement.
{"material": "amorphous Si₇₃Al₂₇ oxynitride with 58% N", "nominal_atomic_percent": {"Al": 11.04, "N": 34.29, "O": 24.83, "Si": 29.85}, "how_its_cells_were_made": "The learned potential PET-MAD-S 1.6 cooled 6 melts of about 100 atoms (starting temperature 3700 to 4400 K) at 82 to 96 K/ps, with its pressure corrected to DFT's, to 45% of their starting temperature, and then to 300 K in a few ps. VASP, in r²SCAN+rVV10 without spin, then relaxed each glass's atoms and volume at 0 K. Springs kept the hot anions from pairing. So fast a quench leaves more disorder than a real glass has, and the composition may really crystallise or unmix.", "cell": "Number 5 of 6. One cell's values scatter about the glass's.", "atoms_in_the_cell": {"Al": 11, "N": 33, "O": 25, "Si": 29}, "structure": {"method": "A learned potential's quench, last relaxed in r²SCAN+rVV10 by our DFT code.", "cubic_cell_side_angstrom": 10.416, "positions_angstrom": {"Al": [[7.02, 1.51, 0.91], [3.91, 3.12, 6.34], [4.83, 9.3, 7.26], [1.82, 8.4, 6.39], [4.01, 5.68, 0.13], [6.42, 6.72, 3.33], [7.05, 2.58, 5.62], [10.33, 5.68, 2.2], [9.34, 0.42, 9.51], [9.26, 8.21, 8.05], [1.86, 6.35, 9.17]], "N": [[6.0, 10.4, 3.73], [4.97, 7.83, 3.74], [0.38, 2.9, 6.97], [3.28, 1.18, 3.74], [10.13, 1.65, 0.42], [2.49, 4.31, 5.68], [4.29, 9.93, 5.69], [2.14, 0.11, 10.28], [1.54, 8.12, 10.03], [8.89, 7.03, 6.78], [8.21, 0.56, 2.14], [7.8, 3.45, 4.07], [7.08, 6.11, 4.98], [1.54, 3.12, 9.54], [3.67, 6.31, 8.84], [6.33, 6.25, 7.74], [5.56, 2.46, 2.45], [9.2, 5.99, 3.52], [0.58, 5.47, 8.13], [5.74, 10.11, 8.59], [7.53, 8.15, 2.69], [6.27, 8.5, 6.22], [5.24, 2.4, 5.27], [7.79, 3.19, 1.15], [0.6, 0.63, 8.46], [2.55, 2.77, 1.71], [10.32, 7.44, 1.84], [1.24, 6.8, 5.86], [0.12, 4.17, 1.29], [1.76, 9.46, 4.93], [4.93, 1.54, 0.02], [4.38, 3.93, 0.13], [0.62, 0.61, 2.91]], "O": [[2.9, 9.14, 7.77], [9.86, 9.69, 0.48], [6.27, 3.45, 8.77], [4.9, 4.54, 6.92], [6.28, 10.1, 0.99], [2.71, 8.63, 2.18], [4.18, 9.03, 0.03], [2.73, 6.31, 3.68], [2.14, 5.45, 0.36], [3.9, 2.48, 8.01], [9.34, 3.6, 9.27], [7.37, 1.27, 6.8], [4.25, 6.65, 1.51], [0.95, 2.88, 4.1], [9.34, 7.53, 9.63], [7.72, 1.16, 9.57], [10.19, 0.55, 5.67], [3.81, 6.74, 6.15], [7.61, 3.97, 6.62], [0.57, 8.67, 7.71], [6.4, 5.19, 2.45], [8.52, 9.79, 8.25], [9.98, 4.79, 5.58], [9.65, 8.9, 4.06], [2.27, 1.29, 6.26]], "Si": [[1.69, 3.9, 0.66], [1.86, 1.91, 3.09], [4.81, 2.87, 9.26], [2.93, 0.23, 5.13], [10.31, 8.09, 0.34], [7.19, 0.42, 8.11], [1.62, 9.51, 8.8], [5.06, 1.49, 3.87], [6.94, 3.68, 2.58], [4.59, 6.11, 7.47], [9.31, 3.28, 0.48], [7.06, 9.78, 2.51], [5.45, 9.09, 4.78], [4.3, 2.68, 1.27], [6.49, 4.54, 7.59], [0.91, 3.69, 5.52], [0.33, 3.82, 8.44], [10.32, 6.12, 6.64], [5.2, 10.26, 10.18], [1.25, 1.49, 9.9], [9.81, 0.55, 1.74], [0.3, 10.05, 4.37], [2.6, 5.97, 5.29], [7.17, 7.04, 6.38], [9.12, 7.67, 3.09], [0.7, 1.27, 6.82], [2.69, 9.08, 0.64], [3.66, 7.38, 2.81], [8.32, 5.0, 4.61]]}}, "density": {"method": "The volume that VASP's r²SCAN+rVV10 gave after the learned potential's quench.", "known_error": "It was 4% from the measured density (root mean square) in 45 oxide glasses and dense films.", "g_per_cm3": 2.9}, "thermal_conductivity": {"method": "Calculated by the harmonic theory of Allen and Feldman, in r²SCAN+rVV10 without spin, by our plane-wave PAW DFT code. That relaxed the cell's atoms again at its volume, to 0.003 eV/Å, and found its force constants by perturbation theory, at 500 eV and Γ. They were interpolated to 4×4×4 wavevectors, with the long-ranged forces of the Born charges. A mode's diffusivity sums its couplings to the others by the heat flux, and we gave that sum's delta function a Gaussian's standard deviation of 1.7 meV, which is four spacings of the lower half of the modes. The modes have Bose–Einstein statistics, and the structure is frozen at every temperature. Anharmonicity, the long free paths of sound waves, any electrons' heat and a film's interfaces are left out.", "known_error": "It usually reads low, and it failed its check on films. For about 55 bulk oxide glasses at room temperature, it gave a median 0.8 of the measured value, and 0.65 to 1.1 for eight in ten. About a quarter of those were measured as diffusivities, which we multiplied by our own heat capacities. For 19 oxide and nitride films the median was 0.8 too, but that range was 0.5 to 1.6, and it predicted the changes between one laboratory's films no better than assuming none. In–Zn and In–Ga–Zn oxides read 0.45 to 0.75, and no oxide of Hf or Zr could be checked. Other temperatures are nearly unchecked, and the cold values can be much lower still, as Si₃N₄'s was at 100 K.", "cautions": ["Some of these results are doubtful; see the notes after them."], "at_300_k_w_per_m_k": 1.23, "along_x_y_and_z_at_300_k_w_per_m_k": [1.11, 1.2, 1.36], "by_temperature_w_per_m_k": {"100 K": 0.463, "150 K": 0.736, "200 K": 0.947, "250 K": 1.11, "300 K": 1.23, "400 K": 1.39, "500 K": 1.49, "600 K": 1.55}, "notes_on_the_results": {"cautions": ["In this cell, halving or doubling the Gaussian changes the value at 100 K by 13%."]}}, "dielectric_response": {"method": "Perturbation theory in r²SCAN+rVV10 by our DFT code, on a shifted 2×2×2 mesh, with the ions' part from the harmonic modes at Γ. One soft mode can dominate that part in a cell.", "known_error": "These weren't themselves checked against measurements. In 356 oxide cells both constants were a median 2% above those of a method in VASP, whose static constant erred by about 25% against measured oxides. That one was 1.6 to 1.8 times too high for five of nine films with much La or Zr, and only 0.4 to 0.6 of the four highest measured constants, those of Nb₂O₅, SrTa₂O₆, LaLuO₃ and a bismuth borate.", "electronic_dielectric_constant": 3.37, "static_dielectric_constant": 7.47, "mean_born_charges_e": {"Al": 2.78, "N": -2.28, "O": -1.94, "Si": 3.22}}, "run_times": ["r²SCAN+rVV10 relaxation, perturbation theory with a field and Allen–Feldman sums in our DFT code (98 atoms): 375 s on 16 vCPUs (AMD EPYC)."]}